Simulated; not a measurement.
{"defect": "interstitial C", "stack": "orthorhombic Hf₀.₅Zr₀.₅O₂ between TiN(111) electrodes with 5.6 more O per nm²", "series": ["Interstitial C, in a stack of orthorhombic Hf₀.₅Zr₀.₅O₂ between TiN(111) electrodes with 5.6 more O per nm², by its depth", "Interstitials at interface 1, in a stack of orthorhombic Hf₀.₅Zr₀.₅O₂ between TiN(111) electrodes with 5.6 more O per nm², by the element", "Interstitial C at the interface, for orthorhombic Hf₀.₅Zr₀.₅O₂ between electrodes, by the electrode"], "model": "The clean cell has 374 atoms and an area of 160 Å², with sides of 15.2 and 10.5 Å. It repeats the electrode and the oxide with no vacuum, so it's a shorted capacitor with two interfaces, whose outer planes of metal are 18.1 Å apart. The electrode is 7 atomic planes of rock-salt TiN(111), ending in Ti. It's strained by +1.6% and +1.3% in the plane, to fit the oxide, which has r²SCAN's lattice. The oxide has 9 O atoms beyond its formula for each interface. Its interior is polarised across the layers, from interface 2 towards interface 1, and its planes of Hf and Zr alternate. From interface 1 to 2, its planes of 12 cations have 20, 24, 25, 24, 24, 24 and 21 O atoms before, between and after them. The oxide's first layer at interface 1 is polarised the other way, which makes a head-to-head wall about 5 Å in, with an extra O atom. The learned potential PET-MAD annealed its faces from 2200 K, with springs that kept the electrode whole and the layers from mixing. r²SCAN took the lowest of 3 such stacks, tried 14 local disturbances on it (none of the last round lowered it by over 0.06 eV), and relaxed its atoms and period. It is one model, and a real interface has many structures. The Zr atoms at the head-to-head wall can trap electrons, which then count in the charge state of a defect beside them.", "method": "Plane-wave PAW DFT, with waves that fade out about a cutoff of 510 eV and end at 561, a shifted 2×2×1 k-mesh and 0.2 eV of Gaussian smearing, extrapolated to none. The meta-GGA r²SCAN relaxed all the atoms. The screened hybrid HSE06, the meta-GGA LAK and the GGA PBEsol are single points on its structures. Each functional's last run had a search for lower electronic states, and a free spin unless a note says otherwise. A hybrid gives the oxide the widest gap of these, and is the least suited to the metal. The learned potential PET-MAD tried it in 14 voids of this region, and relaxed 26 more starts around the best. r²SCAN relaxed 1 of the resulting forms. Before r²SCAN's lowest form was chosen, another learned potential relaxed 64 distortions of the best so far, which gave no new form to try. The lattice is the clean stack's. Every formation energy includes r²SCAN's step to a 4×4×1 mesh, which is −0.01 eV. The oxide's band edges are its bulk's in the same functional, lined up by the potential at its inner atoms. The cell is neutral, so any charge on the defect comes from the electrodes, whose Fermi level sets it. Every value is for this cell's 6.3 × 10¹³ defects per cm², with no correction to a lone defect. Inside the oxide that density favours smaller charges, lowers a positive defect's levels and raises a negative one's. No value has vibrations or temperature.", "known_errors": "Against 10 measured barriers for electrons, in stacks with stoichiometric interfaces, HSE06 was 1.34 eV off on average (42% of their size), mostly too low. That failed our check, as it did no better between like cases than predicting no change. Against 8 measured barriers for electrons, in stacks with oxidised interfaces, HSE06 was 0.80 eV off on average (25% of their size), mostly too low. That failed our check, as it did no better between like cases than predicting no change. A defect's shift of the barrier had the measured sign in 9 of 9 cases in HSE06, as a median over sites, though 7 of those medians were under 0.1 eV. No formation energy or size of a shift was checked. Where this model's barriers differ from a real gate's, a defect inside the oxide can take another charge there, and its energy differs by about its charge times that. In r²SCAN, doubling the cell's area (at one k-point) lowered the formation energies of charged defects inside the oxide by 0.07 to 0.21 eV in HfO₂ (four cases, averaging 3.5% of their mean size) and by 0.4 to 0.5 eV in SiO₂ (three, 23%). It moved two in amorphous Al₂O₃ by −0.1 and +0.7 eV, the second of which had rebuilt the small cell's glass, and two at an interface by up to 0.06 eV. A harder search, from other random starts, agreed within 0.02 eV in 22 of 23 sampled cases, and lowered one O vacancy in a glass by 1.4 eV (23%). Both used only PET-MAD. Further starts from another learned potential lowered 5 of 50 cases by over 0.1 eV, by a median of 0.4 eV (19%) and up to 4.8, and the method says whether this case had those. No search annealed, so a lower form can still be missed, above all in a glass.", "notes": ["In LAK, r²SCAN and PBEsol the oxide's inner atoms hold a little charge at the Fermi level, in the tails of the electrode's states or in states of their own.", "The clean oxide has filled states of its own in its gap, 1.1 eV under the Fermi level in r²SCAN.", "With a free spin HSE06 makes a false magnet of this electrode (0.19 μB on its average atom), so its values here have no spin."], "conventions": "A formation energy exchanges atoms with graphite. A solid element has its r²SCAN structure and no spin. Edges and peaks count from the Fermi level, and the near atoms' places from the defect, with z rising through the oxide from interface 1 to 2. The barrier runs from the Fermi level to the oxide's conduction edge. The bands' shift fades towards a far electrode because the two are shorted. The barrier's shift follows that of the bands back to the nearer interface, and a positive one raises the electrode's effective work function. A peak is one in the density of Kohn–Sham states on the oxide's atoms near the defect, between −5 and +2.8 eV, and isn't a charge transition level. An orbital of both spins that lay wholly on those atoms would count as two states.", "formation_energy_eV": {"HSE06": -1.1, "LAK": -0.98, "r²SCAN": -1.03, "PBEsol": -0.6}, "electron_barrier_of_the_clean_interface_eV": {"HSE06": 0.32, "LAK": 0.12, "r²SCAN": 0.15, "PBEsol": 0.09}, "shift_of_that_barrier_eV": {"HSE06": 0.19, "LAK": 0.15, "r²SCAN": 0.15, "PBEsol": 0.12}, "agreement_of_the_functionals": {"formation_energy": "the same sign in all, with a spread of 0.50 eV, or 54% of its mean size", "shift_of_the_barrier": "the same sign in all, with a spread of 0.07 eV, or 46% of its mean size"}, "relaxed_structure": {"r²SCAN": {"bonds_angstrom": {"C375": {"Ti125": 2.08, "Hf160": 2.12, "Ti126": 2.21, "Ti129": 2.21, "Hf158": 2.24}}, "new_bonds_between_host_atoms_angstrom": {"O147–Hf159": 2.12, "O147–Zr194": 2.36, "O147–Zr195": 2.25, "O181–Zr191": 2.37, "O181–Hf230": 2.31}, "broken_bonds_angstrom": {"Ti125–O147": 4.49, "Ti126–O147": 5.81, "Ti129–O147": 4.35, "O147–Hf160": 3.97, "Hf159–O181": 4.4}, "largest_move_of_a_host_atom_angstrom": {"within 5 Å": 3.55, "beyond": 0.21}, "near_atoms_angstrom": {"C375": [0.0, 0.0, 0.0], "Ti125": [-1.35, -0.7, -1.41], "Hf160": [1.33, 0.89, 1.38], "Ti126": [0.11, 1.77, -1.32], "Ti129": [1.59, -0.77, -1.32], "Hf158": [-1.08, -1.3, 1.48], "O359": [-1.42, -2.47, -0.21], "O184": [0.03, 0.12, 2.87], "O363": [-2.99, 0.2, -0.21], "N108": [0.14, -1.66, -2.5], "N105": [-1.37, 1.02, -2.54], "O364": [3.1, -0.06, -0.01], "N109": [1.66, 0.96, -2.46], "O361": [-1.4, 2.86, -0.22], "O148": [1.89, 2.63, 0.05], "O357": [1.85, -2.71, 0.01], "O176": [2.19, -0.74, 2.44]}}}, "electrons": {"HSE06": {"oxide_edges_nearest_the_defect_in_the_clean_stack_eV": {"valence": -5.24, "conduction": 0.32}, "those_edges_as_the_layer_of_defects_shifts_them_eV": {"valence": -5.13, "conduction": 0.44}, "peaks_that_it_adds_in_that_gap": [{"eV": -4.05, "state": "filled", "states_on_the_near_atoms": 1.4, "mostly_on": ["C375", "Hf158"]}, {"eV": -3.5, "state": "filled", "states_on_the_near_atoms": 2.3, "mostly_on": ["C375"]}], "bader_electrons_gained_by_the_electrode": -0.68, "bader_charges": {"C375": -2.04, "Ti125": 1.81, "Hf160": 2.56, "Ti126": 1.78, "Ti129": 1.82, "Hf158": 2.6}, "their_changes_from_the_clean_stack": {"Ti125": 0.0, "Hf160": -0.16, "Ti126": 0.03, "Ti129": 0.03, "Hf158": 0.03}, "shift_of_the_oxide's_bands_eV_by_distance_from_that_interface": {"4 Å": 0.12, "7 Å": 0.14, "9 Å": 0.12, "12 Å": 0.09, "15 Å": 0.06}}, "LAK": {"oxide_edges_nearest_the_defect_in_the_clean_stack_eV": {"valence": -4.46, "conduction": 0.12}, "those_edges_as_the_layer_of_defects_shifts_them_eV": {"valence": -4.37, "conduction": 0.21}, "peaks_that_it_adds_in_that_gap": [{"eV": -3.04, "state": "filled", "states_on_the_near_atoms": 2.3, "mostly_on": ["C375"]}], "bader_electrons_gained_by_the_electrode": -0.71, "bader_charges": {"C375": -2.12, "Ti125": 1.84, "Hf160": 2.59, "Ti126": 1.8, "Ti129": 1.84, "Hf158": 2.62}, "their_changes_from_the_clean_stack": {"Ti125": 0.01, "Hf160": -0.14, "Ti126": 0.04, "Ti129": 0.03, "Hf158": 0.03}, "spin_on_the_near_atoms_muB": 0.0, "shift_of_the_oxide's_bands_eV_by_distance_from_that_interface": {"4 Å": 0.09, "7 Å": 0.1, "9 Å": 0.09, "12 Å": 0.07, "15 Å": 0.04}}, "r²SCAN": {"oxide_edges_nearest_the_defect_in_the_clean_stack_eV": {"valence": -4.3, "conduction": 0.15}, "those_edges_as_the_layer_of_defects_shifts_them_eV": {"valence": -4.21, "conduction": 0.24}, "peaks_that_it_adds_in_that_gap": [{"eV": -3.43, "state": "filled", "states_on_the_near_atoms": 1.4, "mostly_on": ["C375", "Hf158"]}, {"eV": -2.91, "state": "filled", "states_on_the_near_atoms": 2.3, "mostly_on": ["C375"]}], "bader_electrons_gained_by_the_electrode": -0.63, "bader_charges": {"C375": -2.01, "Ti125": 1.77, "Hf160": 2.52, "Ti126": 1.74, "Ti129": 1.78, "Hf158": 2.56}, "their_changes_from_the_clean_stack": {"Ti125": 0.0, "Hf160": -0.15, "Ti126": 0.03, "Ti129": 0.02, "Hf158": 0.03}, "spin_on_the_near_atoms_muB": 0.0, "shift_of_the_oxide's_bands_eV_by_distance_from_that_interface": {"4 Å": 0.09, "7 Å": 0.11, "9 Å": 0.09, "12 Å": 0.07, "15 Å": 0.05}}, "PBEsol": {"oxide_edges_nearest_the_defect_in_the_clean_stack_eV": {"valence": -3.78, "conduction": 0.09}, "those_edges_as_the_layer_of_defects_shifts_them_eV": {"valence": -3.71, "conduction": 0.16}, "peaks_that_it_adds_in_that_gap": [{"eV": -2.64, "state": "filled", "states_on_the_near_atoms": 2.4, "mostly_on": ["C375"]}], "bader_electrons_gained_by_the_electrode": -0.55, "bader_charges": {"C375": -1.87, "Ti125": 1.67, "Hf160": 2.4, "Ti126": 1.65, "Ti129": 1.68, "Hf158": 2.44}, "their_changes_from_the_clean_stack": {"Ti125": -0.01, "Hf160": -0.16, "Ti126": 0.02, "Ti129": 0.01, "Hf158": 0.03}, "spin_on_the_near_atoms_muB": 0.0, "shift_of_the_oxide's_bands_eV_by_distance_from_that_interface": {"4 Å": 0.07, "7 Å": 0.09, "9 Å": 0.07, "12 Å": 0.06, "15 Å": 0.04}}}, "run_times": ["survey of an interstitial's places with the learned potential PET-MAD (375 atoms): 474 s on 16 vCPUs (AMD EPYC).", "search of the defect's forms with the learned potential PET-MAD (375 atoms): 679 s on 16 vCPUs (AMD EPYC).", "relaxation with r²SCAN, 2 runs (374 to 375 atoms): 123 to 938 s each on 32 vCPUs (AMD EPYC, AMD EPYC 9755).", "single point with r²SCAN, 3 runs (374 to 375 atoms): 703 to 4,028 s each on 32 vCPUs (AMD EPYC, Intel Xeon).", "relaxations with a learned potential, and not DFT (375 atoms): 14 s on one shared H100.", "single point with r²SCAN (375 atoms): 28 s on one H100.", "single point with HSE06, 2 runs (374 atoms): 148 to 2,319 s each on one H200.", "single point with HSE06 (375 atoms): 158 s on one H100.", "single point with LAK (374 atoms): 1,137 s on 32 vCPUs (AMD EPYC).", "single point with LAK (375 atoms): 81 s on one H100.", "single point with PBEsol (374 atoms): 508 s on 32 vCPUs (AMD EPYC).", "single point with PBEsol (375 atoms): 43 s on one H100."]}